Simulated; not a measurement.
{"property": "adsorption energy", "adsorbate": "SF6", "adsorbate_name": "sulfur hexafluoride", "adsorbate_formula": "F6S", "surface": "bare Al(111)", "series": ["Adsorption of fluorinating gases on bare Al(111), changing the gas", "Adsorption of the compounds MF6 on bare Al(111), changing the central atom M", "Adsorption of SF6 on the close-packed faces of bare metals, changing the metal"], "definition": "The energy of the slab with one adsorbate, less those of the relaxed clean slab and the free adsorbate, so that a negative one means binding. It has no zero-point, thermal or spin–orbit term.", "method": "Plane-wave PAW DFT, with a dipole correction and Gaussian smearing of 0.2 eV, extrapolated to none. r²SCAN+rVV10 relaxed the slabs at a cutoff of 570 eV with a shifted 2×2 mesh, and their energies are single points with a Γ-centred 3×3 mesh. rev-vdW-DF2 and vdW-DF2 each relaxed the lowest structure and its references again, with no search of its own (so a looser form may be lower in it) and with the slab scaled to its own lattice, at 510 eV (570 for vdW-DF2). The free adsorbate is in a box, at Γ with 0.01 eV of smearing. The DFT code's cutoffs are the middle of a smooth edge, and its single points have its search for lower electronic states. The slab's runs have no spin.", "slab": "The slab was cut from the bulk crystal, with 4 atomic layers. The lowest 2 are held at the bulk's places. Its cell has 64 Al, and one adsorbate on one side, which is 0.91 per nm².", "search": "The learned potential PET-MAD with D3 and another learned potential proposed poses from 240 starts and 48 further moves. DFT took a few steps in 12 trials, and went on to relax 6. The search was for the whole molecule, and didn't look for its reactions, whose products may lie much lower. Starts were put in contact, so a barrier may lie between the gas and a structure here.", "known_errors": "Against 16 measured energies of NH₃ and small organic molecules on Cu, Ag, Au and Pt, r²SCAN+rVV10 failed our check. It missed them by 0.22 eV on average (31% of their mean), always binding too strongly, and changes between like cases by 0.22 eV (42%). The other methods' errors in the energies were 11% in rev-vdW-DF2, 34% in vdW-DF2 and 55% in RPBE (4 cases). None of those adsorbates had F. Against the RPA on its own structures, on Cu, Ru, Mo and TiN, r²SCAN+rVV10 bound molecules more strongly by 0.42 eV on average (44%, in 38 cases), and atoms and radicals by 0.45 eV (12%, in 17). rev-vdW-DF2 did so by 21% and 13%. In 70 random cases, two searches that were at least as thorough as this one differed by over 0.05 eV in five (by up to 1.2 eV, or about 50%), and in a sixth only one of them found a minimum with the molecule whole. So a lower structure is missed in a few per cent or more. In 25 cases, 1.3 to 2 times the area moved the energy by 0.02 eV on average (1%), and 0.19 at most. On ten metallic faces two more held layers moved CO's and O's energies by 0.06 eV on average (2%), and by 0.13 at most.", "adsorption_energy_eV": {"r²SCAN+rVV10": -0.2, "rev-vdW-DF2": -0.21, "vdW-DF2": null}, "why_null": {"vdW-DF2": "It didn't keep this form in that functional. It is split into F3S (with no bond to the surface) and 3 × F (bonded to the surface's Al). Within the adsorbate 3 S–F bonds opened. Within the slab 6 Al–Al bonds opened."}, "agreement": "The 2 functionals agree on the sign. They span 0.01 eV, or 5% of r²SCAN+rVV10's value.", "lower_product_from_another_start": {"about": "So in r²SCAN+rVV10 the whole adsorbate is at best metastable. The barrier to this wasn't calculated and may be high, and other products may lie lower.", "binding": "It is split into F3S (with no bond to the surface) and 3 × F (bonded to the surface's Al). Within the adsorbate 3 S–F bonds opened.", "energy_from_the_same_zero_eV": {"r²SCAN+rVV10": -4.76, "rev-vdW-DF2": -5.33, "vdW-DF2": null}, "why_null": {"vdW-DF2": "It didn't keep this form in that functional. It is split into F2S (with no bond to the surface) and 4 × F (bonded to the surface's Al). Within the adsorbate 4 S–F bonds opened. Within the slab 21 Al–Al bonds opened and 1 Al–Al bond formed."}}, "in_r²SCAN+rVV10": {"geometry": {"about": "A bond here is a distance within 0.4 Å of the sum of two covalent radii, or 0.3 Å with H.", "binding": "No atom of it is within bonding distance of the surface, and it has no ordinary hydrogen bond.", "pair_that_comes_nearest_to_a_bond_ang": {"adsorbate F to surface Al": 3.53}, "height_of_its_lowest_F_over_the_outermost_Al_ang": 3.45, "its_most_changed_bonds_free_and_adsorbed_ang": {"S–F": [[1.574, 1.578], [1.574, 1.578], [1.574, 1.577], [1.574, 1.573]]}, "largest_move_in_the_slab_but_for_H_ang": {"Al": 0.02}, "shortest_distance_to_its_periodic_images_ang": 8.87}, "parts_of_the_energy_eV": {"straining_the_slab": 0.0, "straining_the_adsorbate": 0.0, "joining_the_two_in_those_shapes": -0.2}, "rVV10's_term_within_the_whole_eV": -0.15, "bader_charges_e": {"warning": "Some basins in these runs were ill defined or lay off the nuclei, so these charges are less sure than usual.", "net_on_the_adsorbate's_atoms": -0.05}, "dipole_of_the_free_adsorbate_debye": 0.0, "work_function_clean_and_covered_eV": [4.17, 4.12], "structure": {"about": "In Å, from the slab's nearest atom, with z along the outward normal.", "cell_ang": [[11.281, 0.0, 0.0], [-5.641, 9.77, 0.0], [0.0, 0.0, 28.0]], "adsorbate": ["S -1.37 -0.52 4.40", "F -0.77 -1.67 5.29", "F -0.69 0.56 5.32", "F -2.66 -0.48 5.31", "F -0.09 -0.56 3.49", "F -2.06 -1.59 3.47", "F -1.97 0.63 3.50"], "nearest_atoms_of_the_slab": ["Al 0.00 0.00 0.00", "Al -1.41 -2.44 0.00", "Al -2.82 0.00 0.00", "Al -1.41 2.44 0.02", "Al -4.23 -2.44 0.02", "Al 1.41 -2.44 0.03", "Al -4.23 2.44 0.03", "Al 2.82 0.00 0.03", "Al 1.41 2.44 0.02", "Al -2.82 -4.89 0.02"]}}, "as_the_other_functionals_relaxed_it": {"rev-vdW-DF2": {"lattice_longer_by_percent": 1.3, "distance_from_its_F_to_Al_ang": 3.29}}, "orbital_levels_from_the_vacuum_eV": {"about": "An empty level within 1.2 eV of the vacuum is left out.", "r²SCAN+rVV10": {"free_adsorbate": {"highest_filled": -10.69, "lowest_empty": -2.46}}}, "runs_below": "They are those on the slab with its adsorbate, and any that ran out of memory. The references' had like inputs, and are left out with their warnings. The first steps were stopped after six on purpose, which the DFT code can call a failure.", "run_times": ["relaxations with a learned potential, and not DFT (71 atoms): 26 s on one shared H100.", "search for poses with the learned potential PET-MAD-S 1.6.0 and D3 (71 atoms): 598 s on 16 vCPUs (Intel Xeon).", "r²SCAN+rVV10 first steps from several poses in the DFT code, 4 runs (71 atoms): 168 to 598 s each on 8 vCPUs (Intel Xeon).", "r²SCAN+rVV10 relaxation, 6 runs (71 atoms): 23 to 272 s each on 8 vCPUs (AMD EPYC, Intel Xeon).", "r²SCAN+rVV10 single point, 4 runs (71 atoms): 47 to 107 s each on 8 vCPUs (AMD EPYC).", "rev-vdW-DF2 relaxation, 2 runs (71 atoms): 207 to 354 s each on 8 vCPUs (Intel Xeon).", "rev-vdW-DF2 single point, 2 runs (71 atoms): 34 to 53 s each on 8 vCPUs (AMD EPYC, Intel Xeon).", "vdW-DF2 relaxation, 2 runs (71 atoms): 628 to 632 s each on 8 vCPUs (Intel Xeon).", "vdW-DF2 single point, 2 runs (71 atoms): 43 to 48 s each on 8 vCPUs (AMD EPYC)."]}